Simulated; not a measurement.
{"formula": "MgAl6O10", "space_group": "Cm", "property": "Pockels effect", "method": {"name": "r²SCAN perturbation theory for χ⁽²⁾, the Raman tensors, the Born charges and the vibrations at Γ, in a clamped cell at 0 K and at low optical frequency", "program": "The DFT code, with our own scripts for combining those by Veithen, Gonze and Ghosez's formula", "known_error": "In our tests on ten bulk crystals with gaps over 1.5 eV in r²SCAN, a main entry was typically 16% from the measured one and 0.6 to 1.3 times it, but three or four times off against films of AlN and GaN, and other entries were rougher."}, "notes": ["r is in Voigt's notation, with x along a, y along b and z normal to both. Symmetry gives the entries that aren't listed, and all change sign in the inverted crystal.", "Each largest value is over all polarisations of the light and directions of the field. The field's sense, which isn't given, is the one that makes r positive, and its parts' signs follow that.", "A field E changes the refractive index n by −n³rE/2.", "A direction in square brackets is a lattice vector's.", "The electrons' and the ions' parts are given for the six largest entries only.", "The remaining notes are on the crystal's structure and ground state.", "The gap in r²SCAN is typically 20 to 30% too narrow, by our tests."], "caution": "The crystal's structure or ground state is in some doubt; see the notes after the results.", "values": {"largest_r_pm_per_V": 0.12, "largest_n3r_pm_per_V": 0.58, "largest_n3r_over_the_permittivity_along_the_field_pm_per_V": 0.07, "of_the_largest_r": {"light_polarised": "along [101]", "field": "at θ = 25° from z and φ = 0° from x", "electrons_part_pm_per_V": 0.04, "ions_part_pm_per_V": 0.08, "clamped_permittivity_along_the_field": 8.45}, "r_pm_per_V": {"r33": -0.1, "r13": -0.06, "r23": -0.05, "r11": -0.05, "r31": -0.04, "r51": -0.02, "r42": -0.01, "r53": -0.01, "r62": 0.0, "r21": 0.0}, "electrons_parts_pm_per_V": {"r33": -0.03, "r13": -0.01, "r23": 0.0, "r11": 0.0, "r31": -0.01, "r51": -0.01}, "ions_parts_pm_per_V": {"r33": -0.07, "r13": -0.05, "r23": -0.05, "r11": -0.05, "r31": -0.03, "r51": 0.0}, "refractive_indices_for_light_polarised": {"at θ = 34° from z and φ = 0° from x": 1.717, "at θ = 56° from z and φ = 180° from x": 1.719, "along b": 1.72}}, "measured": ["Measured on MgAl6O10 (spinel, Fd-3m): refractive index 1.7266 (at 589 nm, synthetic, MgO.3Al2O3)."], "structure": {"cell": {"a": 9.772, "b": 5.668, "c": 23.122, "beta": 98.43}, "sites": [["Mg", "2a", 0.0014, 0, 0], ["Mg", "2a", 0.0565, 0, 0.1552], ["Mg", "2a", 0.4064, 0, 0.2056], ["Mg", "2a", 0.6505, 0, 0.9487], ["Al", "2a", 0.1205, 0, 0.8731], ["Al", "2a", 0.1471, 0, 0.3892], ["Al", "2a", 0.1929, 0, 0.6063], ["Al", "2a", 0.2476, 0, 0.7504], ["Al", "2a", 0.3262, 0, 0.9753], ["Al", "2a", 0.4649, 0, 0.3614], ["Al", "2a", 0.5103, 0, 0.578], ["Al", "2a", 0.5286, 0, 0.0781], ["Al", "2a", 0.6003, 0, 0.8072], ["Al", "2a", 0.7314, 0, 0.1799], ["Al", "2a", 0.7262, 0, 0.6832], ["Al", "2a", 0.8044, 0, 0.4115], ["Al", "2a", 0.8566, 0, 0.5557], ["Al", "2a", 0.9334, 0, 0.2834], ["Al", "4b", 0.0799, 0.2503, 0.484], ["Al", "4b", 0.1841, 0.2521, 0.283], ["Al", "4b", 0.2792, 0.2495, 0.0781], ["Al", "4b", 0.3751, 0.2547, 0.8732], ["Al", "4b", 0.4724, 0.2554, 0.6842], ["O", "2a", 0.0705, 0, 0.7211], ["O", "2a", 0.088, 0, 0.2428], ["O", "2a", 0.1643, 0, 0.5293], ["O", "2a", 0.196, 0, 0.0321], ["O", "2a", 0.2768, 0, 0.3326], ["O", "2a", 0.2748, 0, 0.8282], ["O", "2a", 0.3776, 0, 0.1225], ["O", "2a", 0.3814, 0, 0.6306], ["O", "2a", 0.4546, 0, 0.924], ["O", "2a", 0.494, 0, 0.4364], ["O", "2a", 0.5704, 0, 0.7256], ["O", "2a", 0.6024, 0, 0.2367], ["O", "2a", 0.6694, 0, 0.5311], ["O", "2a", 0.6815, 0, 0.0366], ["O", "2a", 0.7765, 0, 0.8329], ["O", "2a", 0.7836, 0, 0.3305], ["O", "2a", 0.8623, 0, 0.1289], ["O", "2a", 0.8739, 0, 0.6348], ["O", "2a", 0.972, 0, 0.9168], ["O", "2a", 0.9913, 0, 0.4322], ["O", "4b", 0.026, 0.2492, 0.8327], ["O", "4b", 0.0377, 0.2356, 0.3307], ["O", "4b", 0.1152, 0.2722, 0.6317], ["O", "4b", 0.1391, 0.2776, 0.1289], ["O", "4b", 0.2163, 0.2502, 0.4307], ["O", "4b", 0.2349, 0.219, 0.9241], ["O", "4b", 0.3254, 0.2776, 0.2368], ["O", "4b", 0.3197, 0.2502, 0.7209], ["O", "4b", 0.4214, 0.2247, 0.032], ["O", "4b", 0.4408, 0.2498, 0.5326]], "relaxed_in": "r²SCAN", "starting_structure": "a calculated one from the Materials Project"}, "ground_state": {"method": "r²SCAN", "program": "dft", "energy_above_hull_meV_per_atom": 38, "magnetic_order": "none"}, "notes_on_the_results": {"notes": ["The electrons' response keeps r²SCAN's own gap, which is about 4.5 eV on its k-mesh, though a mesh can miss the band edges. The cell is clamped, as above its acoustic resonances, so the part that a piezoelectric strain adds is left out.", "The product n³r is largest for about the same light and field as r.", "The ratio of n³r to the clamped permittivity along the field is largest for about the same light and field as r.", "The remaining notes are on the crystal's structure and ground state.", "Learned potentials relaxed some other structures of this formula and put them higher, and DFT didn't calculate them, so one may still be lower."]}, "run_times": {"this_property": ["r²SCAN DFPT Raman tensors and χ⁽²⁾ with their ground state (68 atoms, 9 k-points, 16-point k-mesh for the density and further k-points of its own for the field's response): 3.0 min on 16 vCPUs (AMD EPYC).", "r²SCAN DFPT Γ-point phonons, permittivity and Born charges with their ground state (68 atoms, 16 k-points, further k-points of its own for the field's response): 18 min on 16 vCPUs (Intel Xeon).", "Together these used 5.5 vCPU-hours."]}}